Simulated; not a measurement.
{"material": "Pm-3m NdHg(100) on P-6m2 ZrTe(10-10)", "family": "joints between two conductors", "design": {"substrate": "ZrTe", "film": "NdHg", "fit": 1}, "method": "One abrupt interface between two stoichiometric slabs in vacuum, at 0 K, with the film strained to the substrate. Indices are on the axes of each space group's standard setting. Each crystal was relaxed beforehand in r²SCAN+rVV10 in VASP. The learned potential PET-MAD ranked its faces and endings, and with D3 chose the arrangement, and but for magnetic metals and some other magnets set the film's thinning and inner displacements and each slab's far face, which DFT holds as they are. r²SCAN+rVV10 in our DFT code (PAW, 480 eV, dipole correction) relaxed up to 6 Å on each side of the interface, and the same atoms of each slab alone, for up to three pairs of endings. The values are those of the pair with the highest work of separation less the cost of its two cuts, which is the potential's less what the bare slabs gain in DFT.", "check_against_measurements": {"summary": "The works were compared with published values for 30 pairs. The 6 pairs of solid elements, whose values rest on estimated surface energies, were 0.27 J/m² off (root mean square), but the 24 of a metal on a carbide, nitride or boride, mostly measured as liquid drops and then raised by 28% (the median by which the solid metals' calculated surface energies exceed their liquids' measured surface tensions), were 1.3 J/m² too high on average, and their differences hardly beat predicting none (1.15 against 1.26 J/m²). The work functions of 41 faces, nearly all of elements, were 0.31 eV off, and 0.11 eV too low on average. Works between other compounds, and the distance, are unchecked. About a fifth of the library was added after this comparison: most of its magnets, ordered alloys and semimetals, every crystal of over 24 atoms, and those with Pr, Nd or a noble gas.", "properties": {"work of separation": {"bar": "missed, with an error in a change of 1.18 J/m², against a bar of 0.45 and 1.44 for predicting no change", "least_change_taken_as_resolved": "1.45 J/m²"}, "contact potential": {"bar": "missed, with an error in a change of 0.41 eV, against a bar of 0.30 and 0.82 for predicting no change", "least_change_taken_as_resolved": "0.45 eV"}}}, "warnings": ["The 4f electrons of Nd are held in the core, as for a trivalent atom, by pslibrary's PAW files with an added f projector that was set by agreement with VASP.", "Nothing tests how far the two crystals would react in time, or whether this interface could be grown. Other faces, endings or oxygen contents can give very different values."], "substrate": {"formula": "ZrTe", "space_group": "P-6m2", "lattice_lengths_A": [3.785, 3.785, 3.873], "face": "(10-10)", "cells_in_the_ending": 1, "outer_planes_before_relaxing": "Te, Zr at 1.1 Å", "on_the_relaxed_bare_face": "each element's outermost atom lies at a depth of 0.0 Å for Te and 1.2 Å for Zr", "bare_work_function_eV": 4.64}, "film": {"formula": "NdHg", "space_group": "Pm-3m", "lattice_lengths_A": [3.8, 3.8, 3.8], "face": "(100)", "cells_in_the_ending": 1, "outer_planes_before_relaxing": "Nd, Hg at 1.9 Å", "on_the_relaxed_bare_face": "each element's outermost atom lies at a depth of 0.0 Å for Nd and 1.5 Å for Hg", "note": "The lattice lengths are the unstrained crystal's, and the bare levels the strained film's.", "bare_work_function_eV": 3.21}, "fit": "1 cell of NdHg(100) on 1 of ZrTe(10-10), with [001] along [1-210], in 14.7 Å² and 16 atoms; the film is strained by +1.9% and −0.4% in the plane and −1.4% along its normal", "values": {"work_of_separation_J_per_m2": 1.85, "shortest_distance_across_A": 3.47, "contact_potential_eV": -1.43}, "standard_errors": {}, "definitions": {"work_of_separation_J_per_m2": "The energy to part the interface into two relaxed slabs, with the film still strained.", "shortest_distance_across_A": "The shortest distance between an atom of the substrate and one of the film.", "contact_potential_eV": "The film's work function less the substrate's, on the bare faces that join."}, "search": ["the learned potential PET-MAD, with D3's dispersion, relaxed 32 placings of 2 pairs of endings, and has a work of separation of 1.93 J/m² for this one", "ZrTe ends, before relaxing and in one cell of its face, in Te, Zr at 1.1 Å", "NdHg ends, before relaxing and in one cell of its face, in Nd, Hg at 1.9 Å", "the potential has no spin, and was given La in place of Nd"], "other_endings": ["in the same DFT with NdHg ending in Hg, Nd at 1.9 Å, which ranks 1.04 J/m² behind: contact potential −0.38 eV and work of separation 0.86 J/m², with a bare work function of 4.26 eV for NdHg and Hg–Zr nearest across (its joined cell's furthest atom, of Te, moved 0.13 Å)"], "bonding": "shortest distance across 3.47 Å (Nd–Te, the film's atom first); contacts within 1.17 times their covalent radii and 0.7 Å of both atoms' shortest: Nd–Te 27.3 per nm² at 3.47–3.48 Å, Nd–Zr 6.8 per nm² at 3.51 Å", "structure": {"cell_A": [[3.785, 0.0, 0.0], [0.0, 3.873, 0.0], [0.0, 0.0, 40.32]], "symbols": "Zr Te Zr Te Zr Te Zr Te Hg Nd Hg Nd Hg Nd Hg Nd", "substrate_atoms": 8, "positions_from_the_learned_potential_A": [[1.88, 0.0, 6.84], [3.78, 1.94, 7.59], [3.78, 3.87, 9.8], [1.89, 1.94, 10.91], [1.89, 3.87, 13.09], [3.78, 1.94, 14.18], [0.01, 0.0, 16.31], [1.9, 1.94, 17.66], [1.9, 1.92, 33.48], [0.01, 3.86, 31.67], [1.91, 1.93, 29.7], [0.01, 3.87, 27.69], [1.9, 1.93, 25.82], [0.0, 3.87, 23.8], [1.9, 1.94, 21.85], [0.01, 0.01, 19.88]], "relaxed_positions_A": [[1.88, 0.0, 6.84], [3.78, 1.94, 7.59], [3.78, 3.87, 9.8], [1.89, 1.94, 10.91], [1.89, 3.87, 13.11], [3.78, 1.94, 14.2], [0.0, -0.0, 16.35], [1.89, 1.94, 17.68], [1.9, 1.93, 33.1], [0.01, 3.86, 31.29], [1.9, 1.94, 29.31], [0.0, 3.87, 27.31], [1.9, 1.93, 25.44], [0.0, 3.87, 23.57], [1.9, 1.94, 21.73], [0.0, -0.0, 19.86]], "largest_force_eV_per_A": 0.028}, "run_times": ["structure search with the learned potential PET-MAD and D3 (16 atoms): 84 s on 16 vCPUs (AMD EPYC).", "r²SCAN+rVV10 relaxation of a slab in our DFT code, 2 runs (8 to 16 atoms): 12 to 35 s each on 16 vCPUs (AMD EPYC).", "r²SCAN+rVV10 single point of a slab in our DFT code, 2 runs (8 to 16 atoms): 7 to 51 s each on 16 vCPUs (AMD EPYC, Intel Xeon).", "r²SCAN+rVV10 relaxation of a slab in our DFT code, 3 runs (8 to 16 atoms): 36 to 68 s each on 16 vCPUs (AMD EPYC).", "r²SCAN+rVV10 single point of a slab in our DFT code, 3 runs (8 to 16 atoms): 19 to 94 s each on 16 vCPUs (AMD EPYC)."]}